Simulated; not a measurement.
{"material": "amorphous Al₀.₆Ti₀.₄O₁.₇ on Si", "family": "amorphous insulators on silicon, germanium and other cubic channels", "design": {"channel": "Si", "host": "Al", "guest": "Ti", "share": 0.4, "nitrogen": 0}, "what": "one periodic stack of amorphous Al₀.₆Ti₀.₄O₁.₇ and Si(001), with two interfaces", "formula": "Al28Ti19O96Si88", "method": "A stack is periodic, with two abrupt interfaces on Si(001), and has no native oxide, interlayer, hydrogen or fixed charge. The insulator has just enough extra anions to take the electrons of the faces' cut bonds. The insulator was melted and quenched between the faces by the learned potential PET-MAD, with every mass set to 25 u, under restraints that keep the channel whole, its back bonds free of anions, the anions apart and the film unpolarised. Then r²SCAN relaxed it for up to about eight steps at one k-point, with the channel's inner planes held, and lined up the two sides by the potentials at their atoms. The insulator's edges are medians over 6 cells of the glass alone, which PET-MAD quenched and r²SCAN relaxed. They are from PBE0 with 1/ε∞ of exact exchange, in one snapshot of PET-MAD's zero-point and 300 K vibrations. The channel's edges are HSE06's at r²SCAN's lattice, with the valence edge raised as spin–orbit coupling raises r²SCAN's. The code is our DFT code, but for the channel's lattice and spin–orbit shift and the glass's ε∞, which are VASP's.", "check_against_measurements": {"summary": "This method failed its check, against internal photoemission from one group on 12 channels and photoemission from seven groups on silicon. Between channels, a change in the insulator's conduction edge over the channel's valence edge was 0.68 eV off (root mean square), where 0.5 was allowed and predicting no change gives 0.70. A change of insulator was 0.69 eV off for electrons, against 0.64, and 0.87 for holes, against 0.92. Without silica, both were about twice as far off as predicting no change. Against internal photoemission, the conduction edges of insulators other than silica lay 0.5 eV too low on silicon, on average, and 0.5 eV too high on germanium. Barriers for holes were 0.7 eV too high on average, and Al₂O₃'s and HfO₂'s on silicon 0.9 to 2.3 eV too high. Nine of the alloy channels weren't compared, SiGe among them. The channel's gap, which the barrier for electrons subtracts, is unchecked, as are the density, the permittivity and the bonds.", "properties": {}}, "caveats": ["The potential feels no long-range field, and it sets where the ions near the interface end up, and so the interface's dipole. Melting eight pairs again in r²SCAN moved their mean barriers by up to 0.7 eV, and the standard errors leave that out.", "A stack has a gap if r²SCAN gives it over 0.3 eV at its one k-point. The others are averaged in, and the mean is unsound if they are the majority.", "By our own rule, a cell is partly crystallised if its cations' strongest Bragg peak is over half a perfect crystal's. Glassy ones have 0.15 to 0.4 of it, and some lie between.", "The hybrid's gaps of these glasses can miss those of real films by about 2 eV either way. Silica's is 9.9 eV against a measured 8.9 (Afanas'ev and Stesmans, 2000)."], "why_null": "On silicon, melts by this potential put the conduction edges of Al₂O₃, AlN and ZrO₂ 0.9 to 1.7 eV below those from internal photoemission, so such melts' barriers are left null where the cations are mostly Al or mostly Zr.", "against_photoemission": "This very pair wasn't compared. In the check's Al₂O₃ on Si, the insulator's conduction edge over the channel's valence edge is 1.37 eV below the median of 4 series of measurements (whose values span 0.6 eV), and the barrier for holes is 1.87 eV above the median of 6 series of measurements (whose values span 1.0 eV). This design may miss by another amount.", "this_stack": {"electron_barrier_ev": null, "hole_barrier_ev": null, "r2scan_gap_at_one_k_point_ev": 0.042}, "mean_of_all_stacks": {"electron_barrier_ev": null, "hole_barrier_ev": null, "percent_with_a_gap": 0.0}, "partly_crystallised": false, "strongest_bragg_peak_of_the_cations": 0.223, "mean_atom_of_the_channel_faces": {"bonds_to_insulator_anions": 2.0, "bonds_to_insulator_cations": 0.0, "bonds_along_the_face": 0.0, "share_with_under_four_bonds": 0.0}, "largest_force_left_ev_angstrom": 0.064, "quench_ps": 13.8, "structure_from_learned_potential": {"lattice_angstrom": [[10.88, 0.0, 0.0], [0.0, 10.88, 0.0], [0.0, 0.0, 31.767]], "sites_fractional": [["Si", 0.9707, 0.9819, 0.4262], ["Si", 0.2828, 0.2529, 0.4302], ["Si", 0.9883, 0.4687, 0.4319], ["Si", 0.257, 0.7713, 0.4276], ["Si", 0.4885, 0.9516, 0.4322], ["Si", 0.7686, 0.2754, 0.4247], ["Si", 0.483, 0.4676, 0.4287], ["Si", 0.7898, 0.7526, 0.431], ["Si", 0.1303, 0.3608, 0.389], ["Si", 0.3916, 0.1128, 0.3885], ["Si", 0.1229, 0.8817, 0.3844], ["Si", 0.3707, 0.6198, 0.3894], ["Si", 0.6266, 0.3783, 0.3817], ["Si", 0.8659, 0.1222, 0.3841], ["Si", 0.6324, 0.8543, 0.3883], ["Si", 0.8904, 0.6158, 0.386], ["Si", 0.9999, 0.2463, 0.3435], ["Si", 0.2537, 0.0043, 0.3433], ["Si", 0.0031, 0.7499, 0.3424], ["Si", 0.2467, 0.496, 0.3448], ["Si", 0.5017, 0.2458, 0.3426], ["Si", 0.7418, 0.9936, 0.3432], ["Si", 0.4982, 0.7421, 0.3443], ["Si", 0.7535, 0.5056, 0.342], ["Si", 0.125, 0.125, 0.2997], ["Si", 0.375, 0.375, 0.2997], ["Si", 0.125, 0.625, 0.2997], ["Si", 0.375, 0.875, 0.2997], ["Si", 0.625, 0.125, 0.2997], ["Si", 0.875, 0.375, 0.2997], ["Si", 0.625, 0.625, 0.2997], ["Si", 0.875, 0.875, 0.2997], ["Si", 0.0, 0.0, 0.2569], ["Si", 0.25, 0.25, 0.2569], ["Si", 0.0, 0.5, 0.2569], ["Si", 0.25, 0.75, 0.2569], ["Si", 0.5, 0.0, 0.2569], ["Si", 0.75, 0.25, 0.2569], ["Si", 0.5, 0.5, 0.2569], ["Si", 0.75, 0.75, 0.2569], ["Si", 0.125, 0.375, 0.214], ["Si", 0.375, 0.125, 0.214], ["Si", 0.125, 0.875, 0.214], ["Si", 0.375, 0.625, 0.214], ["Si", 0.625, 0.375, 0.214], ["Si", 0.875, 0.125, 0.214], ["Si", 0.625, 0.875, 0.214], ["Si", 0.875, 0.625, 0.214], ["Si", 0.0, 0.25, 0.1712], ["Si", 0.25, 0.0, 0.1712], ["Si", 0.0, 0.75, 0.1712], ["Si", 0.25, 0.5, 0.1712], ["Si", 0.5, 0.25, 0.1712], ["Si", 0.75, 0.0, 0.1712], ["Si", 0.5, 0.75, 0.1712], ["Si", 0.75, 0.5, 0.1712], ["Si", 0.125, 0.125, 0.1284], ["Si", 0.375, 0.375, 0.1284], ["Si", 0.125, 0.625, 0.1284], ["Si", 0.375, 0.875, 0.1284], ["Si", 0.625, 0.125, 0.1284], ["Si", 0.875, 0.375, 0.1284], ["Si", 0.625, 0.625, 0.1284], ["Si", 0.875, 0.875, 0.1284], ["Si", 0.9992, 0.9988, 0.0852], ["Si", 0.2466, 0.256, 0.0855], ["Si", 0.9977, 0.5042, 0.0839], ["Si", 0.2488, 0.7534, 0.084], ["Si", 0.4996, 0.003, 0.0868], ["Si", 0.7495, 0.2521, 0.0878], ["Si", 0.4937, 0.5087, 0.0849], ["Si", 0.748, 0.7545, 0.0829], ["Si", 0.1277, 0.3813, 0.0404], ["Si", 0.3766, 0.1322, 0.0461], ["Si", 0.128, 0.8845, 0.0406], ["Si", 0.3768, 0.636, 0.0382], ["Si", 0.63, 0.3865, 0.0478], ["Si", 0.8718, 0.1262, 0.0452], ["Si", 0.6262, 0.8908, 0.041], ["Si", 0.8724, 0.6308, 0.0387], ["Si", 0.9795, 0.2639, 0.0037], ["Si", 0.2731, 0.0019, 0.9996], ["Si", 0.0171, 0.744, 0.9984], ["Si", 0.2254, 0.5331, 0.9968], ["Si", 0.514, 0.254, 0.008], ["Si", 0.7211, 0.0481, 0.9982], ["Si", 0.4816, 0.7942, 0.9981], ["Si", 0.7683, 0.4744, 0.9991], ["O", 0.4862, 0.2335, 0.8259], ["Al", 0.3459, 0.7133, 0.5769], ["Ti", 0.3109, 0.8025, 0.6789], ["Ti", 0.6205, 0.3514, 0.5019], ["O", 0.8239, 0.272, 0.9014], ["O", 0.1457, 0.7352, 0.8014], ["O", 0.5495, 0.76, 0.9544], ["Al", 0.2904, 0.0942, 0.6354], ["Al", 0.9759, 0.4386, 0.6484], ["O", 0.3789, 0.8322, 0.8855], ["O", 0.9901, 0.4476, 0.7027], ["O", 0.062, 0.8344, 0.6128], ["O", 0.5842, 0.8666, 0.6239], ["O", 0.3416, 0.9399, 0.6446], ["Al", 0.4732, 0.2093, 0.8807], ["Ti", 0.7008, 0.5265, 0.6791], ["Al", 0.2299, 0.3478, 0.6665], ["O", 0.9429, 0.7896, 0.8501], ["O", 0.6011, 0.1106, 0.8918], ["Al", 0.7935, 0.6829, 0.5285], ["O", 0.2759, 0.3529, 0.8026], ["O", 0.2412, 0.1847, 0.4734], ["Ti", 0.5294, 0.1105, 0.7869], ["O", 0.7416, 0.5938, 0.5725], ["O", 0.3447, 0.3323, 0.8869], ["O", 0.8821, 0.6392, 0.79], ["O", 0.8812, 0.8695, 0.4423], ["O", 0.4678, 0.7894, 0.6982], ["Ti", 0.0493, 0.6423, 0.8288], ["Al", 0.7766, 0.7334, 0.7532], ["O", 0.5682, 0.3451, 0.9007], ["Ti", 0.4477, 0.645, 0.7447], ["O", 0.8208, 0.5046, 0.6427], ["Al", 0.4155, 0.1968, 0.7127], ["O", 0.4629, 0.5765, 0.9009], ["Ti", 0.6843, 0.1977, 0.666], ["Al", 0.193, 0.1044, 0.9074], ["O", 0.1439, 0.0932, 0.6168], ["O", 0.5212, 0.5484, 0.6998], ["O", 0.3673, 0.8656, 0.4408], ["O", 0.7785, 0.0226, 0.9517], ["O", 0.5793, 0.0248, 0.562], ["O", 0.4414, 0.7844, 0.7808], ["O", 0.7082, 0.3436, 0.7015], ["Al", 0.1489, 0.8859, 0.7782], ["O", 0.6424, 0.6755, 0.7802], ["O", 0.8701, 0.3651, 0.9975], ["Al", 0.0634, 0.9775, 0.5885], ["O", 0.8763, 0.3703, 0.442], ["O", 0.6673, 0.2322, 0.6081], ["O", 0.7614, 0.8838, 0.7861], ["Ti", 0.0626, 0.6877, 0.5883], ["Ti", 0.0153, 0.2147, 0.5956], ["Al", 0.5459, 0.1766, 0.5751], ["Al", 0.3615, 0.9581, 0.8528], ["O", 0.7978, 0.5975, 0.7205], ["O", 0.3705, 0.8916, 0.9876], ["Ti", 0.0241, 0.8347, 0.9004], ["O", 0.1466, 0.4972, 0.8587], ["O", 0.2439, 0.8835, 0.7294], ["Al", 0.5894, 0.8299, 0.805], ["O", 0.0008, 0.4531, 0.9246], ["O", 0.4134, 0.1181, 0.6016], ["O", 0.0969, 0.3261, 0.6386], ["Al", 0.6155, 0.8104, 0.6737], ["O", 0.1376, 0.9834, 0.5393], ["O", 0.7326, 0.8374, 0.7106], ["O", 0.6971, 0.1489, 0.7723], ["O", 0.7559, 0.5082, 0.8631], ["O", 0.5587, 0.4866, 0.4728], ["O", 0.231, 0.0819, 0.9602], ["Ti", 0.1198, 0.1153, 0.5061], ["O", 0.0702, 0.2362, 0.5425], ["O", 0.6146, 0.7726, 0.8565], ["O", 0.6507, 0.6705, 0.6489], ["O", 0.7666, 0.0803, 0.6939], ["O", 0.8241, 0.4104, 0.7773], ["O", 0.1084, 0.6928, 0.8922], ["Al", 0.4676, 0.9574, 0.6005], ["O", 0.5059, 0.9803, 0.8244], ["O", 0.0436, 0.567, 0.6222], ["O", 0.6086, 0.4236, 0.7978], ["O", 0.5135, 0.2816, 0.536], ["Al", 0.2119, 0.3493, 0.8535], ["O", 0.7451, 0.385, 0.5375], ["O", 0.2029, 0.6645, 0.5521], ["Ti", 0.7594, 0.1008, 0.9003], ["O", 0.9326, 0.0736, 0.5904], ["O", 0.4007, 0.5243, 0.7822], ["O", 0.9639, 0.6888, 0.537], ["Al", 0.4442, 0.3689, 0.7956], ["O", 0.3415, 0.4327, 0.6392], ["Al", 0.3817, 0.9275, 0.761], ["Al", 0.9315, 0.5106, 0.7476], ["Al", 0.7211, 0.4052, 0.9052], ["Al", 0.8918, 0.92, 0.8196], ["O", 0.2731, 0.9482, 0.8065], ["Al", 0.6299, 0.7079, 0.5925], ["Ti", 0.5077, 0.7397, 0.898], ["O", 0.5013, 0.288, 0.749], ["O", 0.1165, 0.2403, 0.8829], ["Ti", 0.6895, 0.3157, 0.7585], ["O", 0.3829, 0.0928, 0.7535], ["O", 0.0123, 0.0608, 0.4669], ["O", 0.3794, 0.3638, 0.4418], ["O", 0.7155, 0.4888, 0.9521], ["O", 0.1166, 0.6349, 0.9837], ["O", 0.2456, 0.3906, 0.7194], ["O", 0.8904, 0.3314, 0.6091], ["Al", 0.1258, 0.5422, 0.9133], ["O", 0.258, 0.4988, 0.9465], ["O", 0.3416, 0.0967, 0.8815], ["Ti", 0.7437, 0.4143, 0.5935], ["O", 0.2947, 0.2, 0.6767], ["O", 0.0429, 0.5232, 0.4755], ["O", 0.1139, 0.9686, 0.8928], ["O", 0.072, 0.5177, 0.7801], ["O", 0.1842, 0.7343, 0.4696], ["O", 0.5629, 0.9618, 0.751], ["O", 0.5993, 0.4465, 0.6296], ["O", 0.5504, 0.9603, 0.4781], ["Ti", 0.4294, 0.4307, 0.9237], ["Al", 0.0986, 0.6483, 0.5032], ["O", 0.6144, 0.1539, 0.9889], ["O", 0.4824, 0.6274, 0.5872], ["Ti", 0.7329, 0.5381, 0.8101], ["O", 0.6847, 0.2375, 0.4654], ["O", 0.9704, 0.8089, 0.9548], ["O", 0.2909, 0.6399, 0.7254], ["O", 0.5357, 0.1529, 0.6796], ["O", 0.4449, 0.3435, 0.9742], ["Ti", 0.2321, 0.4921, 0.7605], ["Al", 0.7199, 0.9878, 0.7374], ["Ti", 0.461, 0.5378, 0.6407], ["O", 0.6722, 0.7916, 0.5447], ["Al", 0.9861, 0.2999, 0.9139], ["O", 0.0046, 0.9463, 0.7824], ["O", 0.8431, 0.0168, 0.8607], ["O", 0.4197, 0.8507, 0.5592], ["Al", 0.5626, 0.9025, 0.5278], ["O", 0.0127, 0.208, 0.958], ["O", 0.3072, 0.6986, 0.6332], ["O", 0.7674, 0.6817, 0.4749]]}, "structure_after_r2scan": {"lattice_angstrom": [[10.88, 0.0, 0.0], [0.0, 10.88, 0.0], [0.0, 0.0, 31.767]], "sites_fractional": [["Si", 0.9682, 0.9886, 0.4251], ["Si", 0.284, 0.2494, 0.4259], ["Si", 0.986, 0.4697, 0.4323], ["Si", 0.2511, 0.7728, 0.4274], ["Si", 0.4857, 0.9492, 0.432], ["Si", 0.7639, 0.2798, 0.4238], ["Si", 0.4758, 0.4717, 0.4261], ["Si", 0.7917, 0.7562, 0.4321], ["Si", 0.1273, 0.3609, 0.3888], ["Si", 0.395, 0.11, 0.3865], ["Si", 0.1207, 0.8854, 0.3842], ["Si", 0.3646, 0.6231, 0.3883], ["Si", 0.6245, 0.3837, 0.3808], ["Si", 0.8609, 0.1255, 0.3833], ["Si", 0.6315, 0.8536, 0.3888], ["Si", 0.89, 0.6182, 0.3866], ["Si", 0.9983, 0.2465, 0.3432], ["Si", 0.2538, 0.0035, 0.3427], ["Si", 0.0029, 0.7508, 0.3426], ["Si", 0.2447, 0.4949, 0.3443], ["Si", 0.5031, 0.2471, 0.342], ["Si", 0.7405, 0.9927, 0.3431], ["Si", 0.4974, 0.7425, 0.3442], ["Si", 0.7549, 0.5076, 0.3418], ["Si", 0.125, 0.125, 0.2997], ["Si", 0.375, 0.375, 0.2997], ["Si", 0.125, 0.625, 0.2997], ["Si", 0.375, 0.875, 0.2997], ["Si", 0.625, 0.125, 0.2997], ["Si", 0.875, 0.375, 0.2997], ["Si", 0.625, 0.625, 0.2997], ["Si", 0.875, 0.875, 0.2997], ["Si", 0.0, 0.0, 0.2569], ["Si", 0.25, 0.25, 0.2569], ["Si", 0.0, 0.5, 0.2569], ["Si", 0.25, 0.75, 0.2569], ["Si", 0.5, 0.0, 0.2569], ["Si", 0.75, 0.25, 0.2569], ["Si", 0.5, 0.5, 0.2569], ["Si", 0.75, 0.75, 0.2569], ["Si", 0.125, 0.375, 0.214], ["Si", 0.375, 0.125, 0.214], ["Si", 0.125, 0.875, 0.214], ["Si", 0.375, 0.625, 0.214], ["Si", 0.625, 0.375, 0.214], ["Si", 0.875, 0.125, 0.214], ["Si", 0.625, 0.875, 0.214], ["Si", 0.875, 0.625, 0.214], ["Si", 0.0, 0.25, 0.1712], ["Si", 0.25, 0.0, 0.1712], ["Si", 0.0, 0.75, 0.1712], ["Si", 0.25, 0.5, 0.1712], ["Si", 0.5, 0.25, 0.1712], ["Si", 0.75, 0.0, 0.1712], ["Si", 0.5, 0.75, 0.1712], ["Si", 0.75, 0.5, 0.1712], ["Si", 0.125, 0.125, 0.1284], ["Si", 0.375, 0.375, 0.1284], ["Si", 0.125, 0.625, 0.1284], ["Si", 0.375, 0.875, 0.1284], ["Si", 0.625, 0.125, 0.1284], ["Si", 0.875, 0.375, 0.1284], ["Si", 0.625, 0.625, 0.1284], ["Si", 0.875, 0.875, 0.1284], ["Si", 0.9997, 0.9969, 0.0851], ["Si", 0.2472, 0.2544, 0.0857], ["Si", 0.9972, 0.5034, 0.0841], ["Si", 0.2483, 0.7526, 0.0844], ["Si", 0.5005, 0.0014, 0.0867], ["Si", 0.7503, 0.2506, 0.0883], ["Si", 0.4941, 0.507, 0.0853], ["Si", 0.7483, 0.7531, 0.0829], ["Si", 0.1249, 0.3779, 0.0408], ["Si", 0.3746, 0.128, 0.046], ["Si", 0.1267, 0.8797, 0.04], ["Si", 0.3748, 0.6334, 0.0387], ["Si", 0.6284, 0.3823, 0.0484], ["Si", 0.87, 0.1226, 0.0454], ["Si", 0.625, 0.8865, 0.0403], ["Si", 0.8696, 0.6261, 0.0383], ["Si", 0.9763, 0.2612, 0.0045], ["Si", 0.2721, 0.9964, 0.9999], ["Si", 0.0158, 0.7366, 0.9986], ["Si", 0.2239, 0.5283, 0.9982], ["Si", 0.5151, 0.2475, 0.0091], ["Si", 0.7198, 0.0443, 0.9987], ["Si", 0.4774, 0.7898, 0.9986], ["Si", 0.7646, 0.4685, 0.9997], ["O", 0.4828, 0.2201, 0.8285], ["Al", 0.3354, 0.7192, 0.5768], ["Ti", 0.2952, 0.8132, 0.6747], ["Ti", 0.5936, 0.3466, 0.498], ["O", 0.8198, 0.2629, 0.9021], ["O", 0.1425, 0.7235, 0.8024], ["O", 0.5409, 0.7494, 0.9544], ["Al", 0.2927, 0.1016, 0.6323], ["Al", 0.985, 0.4696, 0.6553], ["O", 0.3697, 0.8199, 0.8831], ["O", 0.0227, 0.4738, 0.7085], ["O", 0.0296, 0.862, 0.6071], ["O", 0.5834, 0.8565, 0.6253], ["O", 0.3469, 0.9484, 0.6456], ["Al", 0.4699, 0.1967, 0.8831], ["Ti", 0.7035, 0.5109, 0.6819], ["Al", 0.2183, 0.3512, 0.6701], ["O", 0.935, 0.7806, 0.8513], ["O", 0.5973, 0.096, 0.8923], ["Al", 0.7964, 0.684, 0.531], ["O", 0.275, 0.3459, 0.8078], ["O", 0.2503, 0.1733, 0.4686], ["Ti", 0.516, 0.111, 0.7835], ["O", 0.742, 0.592, 0.5755], ["O", 0.3428, 0.3193, 0.8899], ["O", 0.8835, 0.6358, 0.7897], ["O", 0.8809, 0.8757, 0.442], ["O", 0.4473, 0.7526, 0.689], ["Ti", 0.0501, 0.6348, 0.8332], ["Al", 0.7703, 0.7253, 0.7543], ["O", 0.5654, 0.3342, 0.9011], ["Ti", 0.4346, 0.6303, 0.7454], ["O", 0.824, 0.4483, 0.6488], ["Al", 0.3819, 0.2207, 0.7171], ["O", 0.4578, 0.565, 0.8983], ["Ti", 0.6604, 0.208, 0.6663], ["Al", 0.1888, 0.0972, 0.908], ["O", 0.1503, 0.1089, 0.6101], ["O", 0.528, 0.5348, 0.7055], ["O", 0.3629, 0.8659, 0.4406], ["O", 0.7784, 0.0158, 0.952], ["O", 0.5881, 0.0196, 0.5627], ["O", 0.4442, 0.7781, 0.7756], ["O", 0.7015, 0.3384, 0.7067], ["Al", 0.141, 0.8727, 0.7784], ["O", 0.6427, 0.662, 0.7833], ["O", 0.8671, 0.3606, 0.995], ["Al", 0.0572, 0.0023, 0.5832], ["O", 0.8728, 0.3719, 0.4415], ["O", 0.6715, 0.2357, 0.6064], ["O", 0.7432, 0.8764, 0.787], ["Ti", 0.0686, 0.7109, 0.592], ["Ti", 0.0257, 0.2468, 0.5873], ["Al", 0.5529, 0.1737, 0.5731], ["Al", 0.3558, 0.9488, 0.8517], ["O", 0.8021, 0.5922, 0.7199], ["O", 0.3699, 0.8886, 0.9858], ["Ti", 0.0142, 0.8324, 0.9013], ["O", 0.1528, 0.4975, 0.8634], ["O", 0.2392, 0.8726, 0.7283], ["Al", 0.5834, 0.8146, 0.8075], ["O", 0.9975, 0.4484, 0.9237], ["O", 0.4241, 0.1165, 0.602], ["O", 0.0846, 0.3485, 0.6392], ["Al", 0.604, 0.7941, 0.6748], ["O", 0.1364, 0.9897, 0.5352], ["O", 0.7168, 0.8279, 0.7123], ["O", 0.6901, 0.1334, 0.7707], ["O", 0.7592, 0.4998, 0.8658], ["O", 0.5418, 0.4921, 0.4719], ["O", 0.229, 0.0747, 0.96], ["Ti", 0.1247, 0.1216, 0.502], ["O", 0.0998, 0.254, 0.537], ["O", 0.6088, 0.7639, 0.8589], ["O", 0.6542, 0.656, 0.6507], ["O", 0.7321, 0.0763, 0.6897], ["O", 0.823, 0.4073, 0.7782], ["O", 0.1021, 0.6912, 0.8932], ["Al", 0.4754, 0.9567, 0.6012], ["O", 0.4948, 0.9667, 0.8192], ["O", 0.0138, 0.606, 0.6285], ["O", 0.6085, 0.4132, 0.8041], ["O", 0.4974, 0.2646, 0.5329], ["Al", 0.2089, 0.3462, 0.8585], ["O", 0.7095, 0.3909, 0.5345], ["O", 0.1995, 0.6648, 0.5505], ["Ti", 0.7558, 0.0918, 0.901], ["O", 0.9368, 0.1115, 0.5822], ["O", 0.3971, 0.5146, 0.7858], ["O", 0.9647, 0.6932, 0.5394], ["Al", 0.4444, 0.3621, 0.802], ["O", 0.3278, 0.451, 0.6472], ["Al", 0.3763, 0.9284, 0.761], ["Al", 0.9356, 0.5106, 0.7527], ["Al", 0.7168, 0.3957, 0.9069], ["Al", 0.8799, 0.9078, 0.8197], ["O", 0.265, 0.9365, 0.8057], ["Al", 0.6258, 0.7039, 0.5948], ["Ti", 0.4974, 0.7292, 0.8989], ["O", 0.4963, 0.2828, 0.7545], ["O", 0.1118, 0.2339, 0.8839], ["Ti", 0.6845, 0.3058, 0.763], ["O", 0.3619, 0.0976, 0.754], ["O", 0.0072, 0.075, 0.4647], ["O", 0.3792, 0.3603, 0.4387], ["O", 0.7063, 0.482, 0.953], ["O", 0.1139, 0.6273, 0.9801], ["O", 0.2665, 0.3572, 0.7248], ["O", 0.9069, 0.3695, 0.5815], ["Al", 0.1223, 0.5439, 0.9183], ["O", 0.259, 0.4913, 0.9481], ["O", 0.3367, 0.0851, 0.8813], ["Ti", 0.7515, 0.4123, 0.5883], ["O", 0.2765, 0.1998, 0.6741], ["O", 0.0378, 0.5242, 0.4762], ["O", 0.1059, 0.9642, 0.8923], ["O", 0.0709, 0.4992, 0.7877], ["O", 0.1758, 0.733, 0.4685], ["O", 0.5375, 0.9696, 0.7415], ["O", 0.5933, 0.437, 0.6331], ["O", 0.548, 0.9565, 0.4782], ["Ti", 0.4283, 0.4227, 0.9253], ["Al", 0.0936, 0.6494, 0.5046], ["O", 0.6146, 0.1502, 0.9877], ["O", 0.4679, 0.6356, 0.5956], ["Ti", 0.733, 0.5287, 0.813], ["O", 0.6763, 0.2394, 0.4634], ["O", 0.965, 0.8025, 0.9554], ["O", 0.2764, 0.6106, 0.73], ["O", 0.5091, 0.1909, 0.6812], ["O", 0.4442, 0.3355, 0.975], ["Ti", 0.2275, 0.4725, 0.7648], ["Al", 0.6975, 0.9845, 0.735], ["Ti", 0.4673, 0.5324, 0.6462], ["O", 0.6665, 0.7841, 0.5462], ["Al", 0.9818, 0.2942, 0.9154], ["O", 0.9927, 0.9256, 0.7813], ["O", 0.8388, 0.0081, 0.8608], ["O", 0.4196, 0.8522, 0.5599], ["Al", 0.5622, 0.8992, 0.528], ["O", 0.0114, 0.2032, 0.9592], ["O", 0.2462, 0.7342, 0.6256], ["O", 0.7718, 0.6881, 0.4769]]}, "definitions": "The barrier for holes is the channel's valence edge less the insulator's, and that for electrons is the insulator's conduction edge less the channel's. By our own rule, the glass's valence edge passes over one filled level for every 20 anions, which in oxides usually puts it 0.2 to 0.7 eV under the highest, and with nitrogen can put it further. Its conduction edge passes over up to as many empty levels that are spread over fewer than ten atoms.", "run_times": ["r²SCAN and HSE06 on the channel's crystal in our DFT code (8 atoms): 26 s on 16 vCPUs (Intel Xeon).", "melt, quench and vibrations of the glass with PET-MAD, 6 runs (116 atoms): 2,642 to 3,675 s each on 4 vCPUs (AMD EPYC).", "r²SCAN relaxation of the glass in our DFT code, 6 runs (116 atoms): 158 to 396 s each on 16 vCPUs (AMD EPYC, Intel Xeon).", "levels of the glass in our DFT code, once with HSE06 and twice with dielectric-dependent PBE0, 6 runs (116 atoms): 231 to 496 s each on 16 vCPUs (AMD EPYC, Intel Xeon).", "melt and quench of the insulator on the channel with PET-MAD, 10 runs (231 atoms): 546 to 1,390 s each on 16 vCPUs (AMD EPYC, Intel Xeon).", "r²SCAN relaxation of the stack in our DFT code, 10 runs (231 atoms): 134 to 501 s each on 16 vCPUs (AMD EPYC, Intel Xeon)."]}